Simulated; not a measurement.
{"formula": "NaHfCl14", "space_group": "P1", "property": "magnetic ground state among collinear orders", "method": {"name": "r²SCAN+rVV10", "program": "dft", "known_error": "On insulators without a U in our tests, it told rightly whether a magnet has a net moment or is an antiferromagnet in 124 of 135, missed measured ordered moments by 0.4 μB on average, and gave an order to 9 of 22 that really have none. Its competing phases and elements may have used any of our builds. Put on one zero, their energies agreed within 0.13 meV per atom in nine of ten, but about one magnetic run in fifty ended in another state."}, "notes": ["The moments are spins alone, and a site's is that within a sphere whose radius is about 0.4 of its atom's shortest bond.", "A label such as Cl3 counts that element's sites, in the structure's order.", "The values with spin–orbit coupling rest on a further run, with no atom moved and the spins started along c. All the others leave it out.", "Where the moments lie on non-metals, the gap in r²SCAN+rVV10 can be far narrower than a hybrid functional's."], "caution": "Some of these results are doubtful; see the notes after them.", "structure": {"cell": {"a": 7.361, "b": 7.176, "c": 9.618, "alpha": 82.59, "beta": 72.91, "gamma": 71.65}, "sites": [["Na", "1a", 0, 0, 0], ["Hf", "1a", 0.464, 0.0139, 0.0647], ["Cl", "1a", 0.1246, 0.1383, 0.7029], ["Cl", "1a", 0.0433, 0.6605, 0.6977], ["Cl", "1a", 0.1287, 0.2656, 0.1236], ["Cl", "1a", 0.2143, 0.6289, 0.8328], ["Cl", "1a", 0.2853, 0.7592, 0.1229], ["Cl", "1a", 0.3462, 0.0793, 0.332], ["Cl", "1a", 0.4268, 0.5342, 0.3566], ["Cl", "1a", 0.4725, 0.0087, 0.8148], ["Cl", "1a", 0.5146, 0.355, 0.5192], ["Cl", "1a", 0.6354, 0.2616, 0.0139], ["Cl", "1a", 0.7082, 0.9417, 0.4369], ["Cl", "1a", 0.8449, 0.6544, 0.4555], ["Cl", "1a", 0.7563, 0.7617, 0.0879], ["Cl", "1a", 0.8941, 0.2343, 0.6124]], "relaxed_in": "r²SCAN+rVV10", "starting_structure": "a calculated one from the Alexandria database"}, "values": {"magnetic_order": "ferromagnetic", "kind_of_order_is_decided_in_this_method": false, "net_moment_μB_per_formula_unit": 1.0, "magnetisation_T": 0.025, "site_moments_μB": {"Cl3": 0.24, "Cl6": 0.4, "Cl11": 0.1, "Cl12": 0.03}, "with_spin_orbit": {"sizes_of_spin_moments_μB": {"Cl": {"from": 0.0, "to": 0.4}}, "net_spin_moment_μB_per_formula_unit": 1.0}, "without_it_on_the_same_k_points": {"sizes_of_spin_moments_μB": {"Cl": {"from": 0.0, "to": 0.4}}, "net_spin_moment_μB_per_formula_unit": 1.0}, "list_of_orders": [{"order": "parallel spins", "energy_meV_per_magnetic_atom": 0}, {"order": "spins opposed in none of the Cl3–Cl6 pairs at 6.03 Å, none at 6.81 Å and all at 7.51 Å", "energy_meV_per_magnetic_atom": 0.0}, {"order": "spins opposed in all of the Cl3–Cl6 pairs at 6.03 Å, none at 6.81 Å and all at 7.51 Å", "energy_meV_per_magnetic_atom": 0.1}, {"order": "spins opposed in all of the Cl3–Cl6 pairs at 6.03 Å, all at 6.81 Å and all at 7.51 Å", "energy_meV_per_magnetic_atom": 0.1}]}, "ground_state": {"method": "r²SCAN+rVV10", "program": "dft", "energy_above_hull_meV_per_atom": 88}, "notes_on_the_results": {"notes": ["By their coarse meshes of k-points, the list's energies can be several meV off.", "The lowest orders that were compared lie within 1 meV per magnetic atom of each other, so in this method the crystal would order only below about 10 K, if at all, unless other pairs of spins couple more strongly.", "The crystal's relaxation moved far from the starting structure.", "The magnetic order is undecided, since the lowest states are too close to rank with confidence. One of them has opposed spins and no net moment, and the values are for another.", "This is the lowest state found from 21 collinear starts. The list's distances and energies, per magnetic atom, are from rougher runs with fewer k-points, on the structure relaxed from parallel spins. With the full k-points, and relaxed only where that promised a gain, the best other state lies within 0.1 meV per magnetic atom of it. The list leaves out further states, from +0.1 up. The atoms that count as magnetic here are 1/7 of the Cl."]}}